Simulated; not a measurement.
{"series": "Capture at the levels of Mn_Si in 3C-SiC", "what_changes": "the charge", "about": "These values are gathered from the members' own records, and the series may have further members that aren't given here. A pair of members is compared in the methods that have both. The methods disagree on it if two put it in opposite orders, each by more than any stated margin, and it's otherwise too close to tell if one is within that margin. Signs are counted likewise. A percentage is null where the mean size is within the margin. Agreement between methods doesn't show that they're right.", "quantities": [{"quantity": "the level above the valence band, in eV", "methods_and_checks": ["DFT, in supercells of 120 to 224 sites, with the screened hybrid HSE06, r²SCAN with 1/ε∞ of exact exchange (DD-r²SCAN), the middle-range hybrid HISS and plain r²SCAN. Each has its own band edges and its own curves, along the line between the two charges' minima. A small v is a vacancy. HSE06's levels passed their lab check, missing 55 measured ones, mostly in Si, Ge and GaN, by 0.13 eV on average (10% of the gap), while HISS's and r²SCAN's failed it. HSE06's differences within a host missed by 0.14 eV, nearly their own mean size, its only three in oxides were about 0.4 eV too shallow, and no gate oxide or silicon nitride was checked."], "members": [{"member": "(+1/0)", "note": "Its own record has further notes.", "HSE06": 1.14, "DD-r²SCAN": 1.31, "HISS": 1.23, "r²SCAN": 1.08}, {"member": "(0/-1)", "note": "Its own record has further notes.", "HSE06": 1.61, "DD-r²SCAN": 1.76, "HISS": 1.73, "r²SCAN": 1.5}, {"member": "(-1/-2)", "note": "It's outside the gap in r²SCAN.", "HSE06": 2.14, "DD-r²SCAN": 2.28, "HISS": 2.27, "r²SCAN": 1.97}], "agreement": {"margin": 0.03, "all methods": {"on_each_member's_sign": {"agree": 3, "disagree": 0}, "on_each_pair's_order": {"agree": 3, "disagree": 0}}, "DD-r²SCAN against HSE06": {"on_each_member's_sign": {"agree": 3, "disagree": 0}, "on_each_pair's_order": {"agree": 3, "disagree": 0}, "mean_difference": 0.153, "mean_absolute_difference_as_percent_of_the_mean_size": 9.4, "mean_absolute_difference_in_changes_between_members_as_percent_of_their_mean_size": 3.0}, "HISS against HSE06": {"on_each_member's_sign": {"agree": 3, "disagree": 0}, "on_each_pair's_order": {"agree": 3, "disagree": 0}, "mean_difference": 0.113, "mean_absolute_difference_as_percent_of_the_mean_size": 7.0, "mean_absolute_difference_in_changes_between_members_as_percent_of_their_mean_size": 4.0}, "r²SCAN against HSE06": {"on_each_member's_sign": {"agree": 3, "disagree": 0}, "on_each_pair's_order": {"agree": 3, "disagree": 0}, "mean_difference": -0.113, "mean_absolute_difference_as_percent_of_the_mean_size": 7.0, "mean_absolute_difference_in_changes_between_members_as_percent_of_their_mean_size": 11.0}}}, {"quantity": "the mean of the two charges' relaxation energies, in eV", "methods_and_checks": ["DFT, in supercells of 120 to 224 sites, with the screened hybrid HSE06, r²SCAN with 1/ε∞ of exact exchange (DD-r²SCAN), the middle-range hybrid HISS and plain r²SCAN. Each has its own band edges and its own curves, along the line between the two charges' minima. A small v is a vacancy. These missed their lab check: 20 in HSE06, mostly in GaN, were too large by 0.17 eV on average (53% of their mean), as an offset and not a factor, though changes within a host were good to 28%."], "members": [{"member": "(+1/0)", "note": "Its own record has further notes.", "DD-r²SCAN": 0.36, "HISS": 0.34, "r²SCAN": 0.35}, {"member": "(0/-1)", "note": "Its own record has further notes.", "HSE06": 0.35, "DD-r²SCAN": 0.34, "HISS": 0.34, "r²SCAN": 0.32}, {"member": "(-1/-2)", "HSE06": 0.35, "DD-r²SCAN": 0.34, "HISS": 0.36}]}, {"quantity": "the classical barrier to capturing an electron, in eV, where the level is in the gap and the curves give one under 2.5", "methods_and_checks": ["DFT, in supercells of 120 to 224 sites, with the screened hybrid HSE06, r²SCAN with 1/ε∞ of exact exchange (DD-r²SCAN), the middle-range hybrid HISS and plain r²SCAN. Each has its own band edges and its own curves, along the line between the two charges' minima. A small v is a vacancy. These missed their lab check: half of 16 in HSE06 were 0.12 to 2.3 eV where the measured activation energy is under 0.09, so a high one doesn't show that the real capture is slow."], "members": [{"member": "(+1/0)", "note": "Its own record has further notes. HSE06's, DD-r²SCAN's, HISS's and r²SCAN's rest on an extended curve.", "r²SCAN": 0.05}, {"member": "(0/-1)", "note": "Its own record has further notes. DD-r²SCAN's and HISS's rest on an extended curve.", "HSE06": 0.04, "r²SCAN": 0.01}, {"member": "(-1/-2)", "HSE06": 0.05, "DD-r²SCAN": 0.0, "HISS": 0.01}]}, {"quantity": "the classical barrier to capturing a hole, in eV, where the level is in the gap and the curves give one under 2.5", "methods_and_checks": ["DFT, in supercells of 120 to 224 sites, with the screened hybrid HSE06, r²SCAN with 1/ε∞ of exact exchange (DD-r²SCAN), the middle-range hybrid HISS and plain r²SCAN. Each has its own band edges and its own curves, along the line between the two charges' minima. A small v is a vacancy. These missed their lab check: half of 16 in HSE06 were 0.12 to 2.3 eV where the measured activation energy is under 0.09, so a high one doesn't show that the real capture is slow."], "members": [{"member": "(+1/0)", "note": "Its own record has further notes."}, {"member": "(0/-1)", "note": "Its own record has further notes. HSE06's, DD-r²SCAN's, HISS's and r²SCAN's rest on an extended curve."}, {"member": "(-1/-2)", "note": "HSE06's is over 2.5."}]}]}